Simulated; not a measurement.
{"formula": "Mn2Pt3Al", "space_group": "Cmmm", "property": "relaxed structure and formation energy", "method": {"name": "r²SCAN", "program": "our DFT code", "known_error": "On magnetic metals in our tests, it missed measured formation enthalpies by 0.08 eV per atom and volumes by 2% on average. Its competing phases and elements may have used any of our builds. Put on one zero, their energies agreed within 0.13 meV per atom in nine of ten, but about one magnetic run in fifty ended in another state."}, "notes": ["A learned potential took the relaxation's first steps, and DFT finished it. No distortion of lower symmetry was looked for, except any that an order of spins or orbitals brings, so the crystal may be unstable against one.", "The values with spin–orbit coupling rest on a further run, with no atom moved and the spins started along c. All the others leave it out. In our tests on six compounds, our DFT code and VASP differed by 0.01 eV per atom on average in the coupling's effect on the formation energy.", "The hull is built from a list of measured and predicted phases of these elements, in the same method. Most of those were relaxed by a learned potential and then loosely by DFT, which in a few left the potential's cell as it was.", "In our tests the cohesive energies of 22 transition metals missed by 0.4 eV per atom on average, and a compound carries its elements' errors in proportion.", "The states at the Fermi level are averaged over about 0.1 eV.", "A label such as Mn1 counts that element's sites, in the structure's order.", "The formation energy is relative to antiferromagnetic δ-Mn (lower in r²SCAN than its usual form), fcc Pt and fcc Al.", "Our list of phases has no other structure of this formula, so none was compared.", "r²SCAN can give a metal moments that are too large, or that the real one lacks, and can choose the wrong order.", "r²SCAN's large moments on Mn made several metals' volumes over 5% too large in our tests."], "structure": {"cell": {"a": 4.03, "b": 12.12, "c": 7.186}, "sites": [["Mn", "2a", 0, 0, 0], ["Mn", "2d", 0, 0, 0.5], ["Mn", "4i", 0, 0.3331, 0], ["Pt", "4l", 0, 0.5, 0.2556], ["Pt", "8n", 0, 0.1682, 0.2629], ["Al", "4j", 0, 0.3359, 0.5]], "relaxed_in": "r²SCAN", "before_relaxation": {"source": "a calculated one from the Alexandria database", "space_group": "Cmmm", "cell": {"a": 4.088, "b": 12.27, "c": 7.117}, "sites": [["Mn", "2a", 0, 0, 0], ["Mn", "2d", 0, 0, 0.5], ["Mn", "4i", 0, 0.3335, 0], ["Pt", "4l", 0, 0.5, 0.2569], ["Pt", "8n", 0, 0.1684, 0.2634], ["Al", "4j", 0, 0.3372, 0.5]]}}, "values": {"formation_energy_eV_per_atom": -0.866, "energy_above_hull_meV_per_atom": 11, "cohesive_energy_eV_per_atom": 5.38, "band_gap_eV": 0.0, "states_at_fermi_level_per_eV_per_atom": 0.2, "unenhanced_sommerfeld_coefficient_mJ_per_K2_per_mol_of_atoms": 0.47, "density_g_per_cm3": 13.67, "volume_Å3_per_atom": 14.62, "magnetic_order": "antiferromagnetic", "kind_of_order_is_decided_in_this_method": true, "net_moment_μB_per_formula_unit": 0.0, "formation_energy_with_spin_orbit_eV_per_atom": -0.84, "band_gap_with_spin_orbit_eV": 0.0, "states_at_fermi_level_with_spin_orbit_per_eV_per_atom": 0.21, "dimensions_of_bonding": 3, "is_polar": false, "nearest_neighbours_Å": {"Pt–Al": 2.64, "Mn–Pt": 2.66}, "neighbours": {"Mn1": "8 Pt (4 at 2.73 and 4 at 2.78 Å) and 4 Mn at 2.86 Å [cuboctahedron]", "Mn2": "8 Pt (4 at 2.66 and 4 at 2.67 Å) and 4 Al at 2.83 Å [cuboctahedron]", "Mn3": "8 Pt (2 at 2.73, 2 at 2.75 and 4 at 2.76 Å) and 4 Mn (2 at 2.85 and 2 at 2.86 Å) [cuboctahedron]", "Pt1": "2 Al at 2.65 Å, 6 Mn (2 at 2.67 and 4 at 2.73 Å) and 4 Pt at 2.87 Å [cuboctahedron]", "Pt2": "3 Al (2 at 2.64 and 1 at 2.65 Å), 5 Mn at 2.66 to 2.78 Å and 4 Pt (2 at 2.83 and 2 at 2.87 Å) [cuboctahedron]", "Al": "8 Pt (4 at 2.64 and 4 at 2.65 Å), 2 Mn at 2.83 Å and 2 Al at 2.90 Å [cuboctahedron]"}, "lowest_mixture_of_other_formulas": [{"formula": "MnPt", "space_group": "P4/mmm", "share_of_atoms": 0.667, "formation_energy_eV_per_atom": -0.76, "structure_is_from": "the Materials Project"}, {"formula": "PtAl", "space_group": "P2_13", "share_of_atoms": 0.333, "formation_energy_eV_per_atom": -1.11, "structure_is_from": "the Materials Project"}], "energy_above_that_mixture_meV_per_atom": 11}, "notes_on_the_results": {"notes": ["Its electrons could fill whole bands, but these overlap the next by at least 0.99 eV."]}, "run_times": {"relaxation_and_ground_state": ["The learned potential PET-OMat, first guess at the structure, which DFT may not use (12 atoms): 11 s on 4 vCPUs (AMD EPYC).", "Our DFT code, r²SCAN single point, 7 runs (12 atoms, spin-polarised): from 10 s (48 k-points) to 27 s (240 k-points, light settings) on 4 vCPUs (AMD EPYC), summing to 2.3 min.", "Our DFT code, r²SCAN single point, 19 runs (spin-polarised): from 9 s to 66 s (both of those: 24 atoms, 120 k-points, light settings) on 16 vCPUs, summing to 11 min.", "Our DFT code, r²SCAN relaxation, 6 runs (spin-polarised): from 11 s (12 atoms, 216 k-points, 5 steps) to 80 s (24 atoms, 120 k-points, 5 steps) on 16 vCPUs, summing to 4.8 min.", "Our DFT code, r²SCAN single point with band energies (24 atoms, 288 k-points, bands at 119 k-points, spin-polarised): 3.0 min on 16 vCPUs (Intel Xeon).", "Our DFT code, r²SCAN single point with density of states (24 atoms, 48 k-points, 384-point k-mesh for the density of states, spin-polarised): 73 s on 16 vCPUs (Intel Xeon).", "Our DFT code, r²SCAN+SOC single point with density of states (24 atoms, 48 k-points, 384-point k-mesh for the density of states): 2.9 min on 16 vCPUs (Intel Xeon).", "Together these used 6.3 vCPU-hours."]}}